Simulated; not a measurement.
{"series": "Ions by the loss of Cl from MH2FCl, in the gas", "what_changes": "the central atom, M", "about": "These values are gathered from the members' own records, and the series may have further members that aren't given here. A pair of members is compared in the methods that have both. The methods disagree on it if two put it in opposite orders, each by more than any stated margin, and it's otherwise too close to tell if one is within that margin. Signs are counted likewise. A percentage is null where the mean size is within the margin. Agreement between methods doesn't show that they're right.", "quantities": [{"quantity": "the threshold at 0 K of dissociative attachment, with the electron on what is lost, in eV", "methods_and_checks": ["A threshold is the least energy that an electron has to bring for the parts at rest, with no barrier or resonance calculated, and a negative one means that the step gives out energy. Single points in PySCF, in a triple-zeta basis with diffuse functions (quadruple zeta for CCSD(T)), on ωB97X-D3(BJ) structures, with a shared spin–orbit shift and, unless the value is vertical, zero-point energy. A member may never have been made. Each ion has the lowest form that any start reached. Other isomers weren't searched for, and may lie lower. Thresholds of attachment aren't checked against measurements."], "members": [{"member": "e⁻ + CH2FCl → CH2F + Cl⁻", "ωB97M-V": 0.04, "PBE0-D3(BJ)": 0.04, "r²SCAN-D4": -0.1, "B2GP-PLYP-D3(BJ)": -0.02, "CCSD(T)": 0.04}, {"member": "e⁻ + SiH2FCl → SiH2F + Cl⁻", "ωB97M-V": 1.37, "PBE0-D3(BJ)": 1.27, "r²SCAN-D4": 1.22, "B2GP-PLYP-D3(BJ)": 1.31, "CCSD(T)": 1.37}, {"member": "e⁻ + GeH2FCl → GeH2F + Cl⁻", "ωB97M-V": 0.59, "PBE0-D3(BJ)": 0.63, "r²SCAN-D4": 0.58, "B2GP-PLYP-D3(BJ)": 0.66, "CCSD(T)": 0.69}], "agreement": {"margin": 0.05, "all methods": {"on_each_member's_sign": {"agree": 2, "disagree": 0, "too_close_to_tell": 1}, "on_each_pair's_order": {"agree": 3, "disagree": 0}}, "PBE0-D3(BJ) against ωB97M-V": {"on_each_member's_sign": {"agree": 2, "disagree": 0, "too_close_to_tell": 1}, "on_each_pair's_order": {"agree": 3, "disagree": 0}, "mean_difference": -0.02, "mean_absolute_difference_as_percent_of_the_mean_size": 7.0, "mean_absolute_difference_in_changes_between_members_as_percent_of_their_mean_size": 10.5}, "r²SCAN-D4 against ωB97M-V": {"on_each_member's_sign": {"agree": 2, "disagree": 0, "too_close_to_tell": 1}, "on_each_pair's_order": {"agree": 3, "disagree": 0}, "mean_difference": -0.1, "mean_absolute_difference_as_percent_of_the_mean_size": 15.0, "mean_absolute_difference_in_changes_between_members_as_percent_of_their_mean_size": 10.5}, "B2GP-PLYP-D3(BJ) against ωB97M-V": {"on_each_member's_sign": {"agree": 2, "disagree": 0, "too_close_to_tell": 1}, "on_each_pair's_order": {"agree": 3, "disagree": 0}, "mean_difference": -0.0167, "mean_absolute_difference_as_percent_of_the_mean_size": 9.5, "mean_absolute_difference_in_changes_between_members_as_percent_of_their_mean_size": 9.8}, "CCSD(T) against ωB97M-V": {"on_each_member's_sign": {"agree": 2, "disagree": 0, "too_close_to_tell": 1}, "on_each_pair's_order": {"agree": 3, "disagree": 0}, "mean_difference": 0.0333, "mean_absolute_difference_as_percent_of_the_mean_size": 5.0, "mean_absolute_difference_in_changes_between_members_as_percent_of_their_mean_size": 7.5}}}, {"quantity": "the threshold at 0 K of dissociative ionisation, in eV", "methods_and_checks": ["A threshold is the least energy that an electron has to bring for the parts at rest, with no barrier or resonance calculated, and a negative one means that the step gives out energy. Single points in PySCF, in a triple-zeta basis with diffuse functions (quadruple zeta for CCSD(T)), on ωB97X-D3(BJ) structures, with a shared spin–orbit shift and, unless the value is vertical, zero-point energy. A member may never have been made. Each ion has the lowest form that any start reached. Other isomers weren't searched for, and may lie lower. The check that follows covers only the members that are marked as within it. On 16 measured thresholds of dissociative ionisation (of halomethanes, three hydrides and three carbonyls), ωB97M-V is off by a mean of 0.25 eV (2.1%), which passes the limit of 3% that was set beforehand, as do its trends."], "members": [{"member": "e⁻ + CH2FCl → CH2F⁺ + Cl + 2 e⁻", "note": "It's within the check.", "ωB97M-V": 12.58, "PBE0-D3(BJ)": 12.72, "r²SCAN-D4": 12.73, "B2GP-PLYP-D3(BJ)": 12.5, "CCSD(T)": 12.56}, {"member": "e⁻ + SiH2FCl → SiH2F⁺ + Cl + 2 e⁻", "ωB97M-V": 12.9, "PBE0-D3(BJ)": 12.98, "r²SCAN-D4": 13.06, "B2GP-PLYP-D3(BJ)": 12.85, "CCSD(T)": 12.93}, {"member": "e⁻ + GeH2FCl → GeH2F⁺ + Cl + 2 e⁻", "ωB97M-V": 12.39, "PBE0-D3(BJ)": 12.45, "r²SCAN-D4": 12.53, "B2GP-PLYP-D3(BJ)": 12.38, "CCSD(T)": 12.44}], "agreement": {"margin": 0.05, "all methods": {"on_each_member's_sign": {"agree": 3, "disagree": 0}, "on_each_pair's_order": {"agree": 3, "disagree": 0}}, "PBE0-D3(BJ) against ωB97M-V": {"on_each_member's_sign": {"agree": 3, "disagree": 0}, "on_each_pair's_order": {"agree": 3, "disagree": 0}, "mean_difference": 0.0933, "mean_absolute_difference_as_percent_of_the_mean_size": 0.7, "mean_absolute_difference_in_changes_between_members_as_percent_of_their_mean_size": 15.7}, "r²SCAN-D4 against ωB97M-V": {"on_each_member's_sign": {"agree": 3, "disagree": 0}, "on_each_pair's_order": {"agree": 3, "disagree": 0}, "mean_difference": 0.15, "mean_absolute_difference_as_percent_of_the_mean_size": 1.2, "mean_absolute_difference_in_changes_between_members_as_percent_of_their_mean_size": 3.9}, "B2GP-PLYP-D3(BJ) against ωB97M-V": {"on_each_member's_sign": {"agree": 3, "disagree": 0}, "on_each_pair's_order": {"agree": 3, "disagree": 0}, "mean_difference": -0.0467, "mean_absolute_difference_as_percent_of_the_mean_size": 0.4, "mean_absolute_difference_in_changes_between_members_as_percent_of_their_mean_size": 13.7}, "CCSD(T) against ωB97M-V": {"on_each_member's_sign": {"agree": 3, "disagree": 0}, "on_each_pair's_order": {"agree": 3, "disagree": 0}, "mean_difference": 0.02, "mean_absolute_difference_as_percent_of_the_mean_size": 0.3, "mean_absolute_difference_in_changes_between_members_as_percent_of_their_mean_size": 13.7}}}, {"quantity": "the threshold at 0 K of dissociative attachment, with the electron on what remains, in eV", "methods_and_checks": ["A threshold is the least energy that an electron has to bring for the parts at rest, with no barrier or resonance calculated, and a negative one means that the step gives out energy. Single points in PySCF, in a triple-zeta basis with diffuse functions (quadruple zeta for CCSD(T)), on ωB97X-D3(BJ) structures, with a shared spin–orbit shift and, unless the value is vertical, zero-point energy. A member may never have been made. Each ion has the lowest form that any start reached. Other isomers weren't searched for, and may lie lower. Thresholds of attachment aren't checked against measurements."], "members": [{"member": "e⁻ + CH2FCl → CH2F⁻ + Cl", "ωB97M-V": 3.41, "PBE0-D3(BJ)": 3.55, "r²SCAN-D4": 3.48, "B2GP-PLYP-D3(BJ)": 3.39, "CCSD(T)": 3.37}, {"member": "e⁻ + SiH2FCl → SiH2F⁻ + Cl", "ωB97M-V": 3.41, "PBE0-D3(BJ)": 3.41, "r²SCAN-D4": 3.48, "B2GP-PLYP-D3(BJ)": 3.48, "CCSD(T)": 3.43}, {"member": "e⁻ + GeH2FCl → GeH2F⁻ + Cl", "ωB97M-V": 2.12, "PBE0-D3(BJ)": 2.18, "r²SCAN-D4": 2.19, "B2GP-PLYP-D3(BJ)": 2.21, "CCSD(T)": 2.18}], "agreement": {"margin": 0.05, "all methods": {"on_each_member's_sign": {"agree": 3, "disagree": 0}, "on_each_pair's_order": {"agree": 2, "disagree": 1}}, "PBE0-D3(BJ) against ωB97M-V": {"on_each_member's_sign": {"agree": 3, "disagree": 0}, "on_each_pair's_order": {"agree": 2, "disagree": 0, "too_close_to_tell": 1}, "mean_difference": 0.0667, "mean_absolute_difference_as_percent_of_the_mean_size": 2.2, "mean_absolute_difference_in_changes_between_members_as_percent_of_their_mean_size": 10.9}, "r²SCAN-D4 against ωB97M-V": {"on_each_member's_sign": {"agree": 3, "disagree": 0}, "on_each_pair's_order": {"agree": 2, "disagree": 0, "too_close_to_tell": 1}, "mean_difference": 0.07, "mean_absolute_difference_as_percent_of_the_mean_size": 2.3, "mean_absolute_difference_in_changes_between_members_as_percent_of_their_mean_size": 0.0}, "B2GP-PLYP-D3(BJ) against ωB97M-V": {"on_each_member's_sign": {"agree": 3, "disagree": 0}, "on_each_pair's_order": {"agree": 2, "disagree": 0, "too_close_to_tell": 1}, "mean_difference": 0.0467, "mean_absolute_difference_as_percent_of_the_mean_size": 2.0, "mean_absolute_difference_in_changes_between_members_as_percent_of_their_mean_size": 8.5}, "CCSD(T) against ωB97M-V": {"on_each_member's_sign": {"agree": 3, "disagree": 0}, "on_each_pair's_order": {"agree": 2, "disagree": 0, "too_close_to_tell": 1}, "mean_difference": 0.0133, "mean_absolute_difference_as_percent_of_the_mean_size": 1.3, "mean_absolute_difference_in_changes_between_members_as_percent_of_their_mean_size": 7.8}}}]}